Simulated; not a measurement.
{"formula": "TlAuPuTe3", "space_group": "Cmcm", "property": "electric field gradients and quadrupole couplings", "method": {"name": "r²SCAN+rVV10", "program": "dft", "known_error": "These runs use the DFT code's usual PAW data, as the ground state did."}, "notes": ["The gradients are for atoms at rest. Vzz is the tensor's principal value of largest size. A coupling is the size of eQVzz/h, for the isotope's tabulated quadrupole moment Q (Stone, IAEA, INDC(NDS)-0833, 2021). A site's number counts its element's sites in the structure's order.", "Spin–orbit coupling is left out, which can move the gradients at and beside Tl, Au, Pu and Te. In our tests it moved some heavy elements' by next to nothing, and Bi's in Bi₂Se₃ by over half.", "We haven't compared a gradient at Tl with measurement, so the known error doesn't cover it.", "The gradients are those of the magnetic state, whose order, uneven filling of the orbitals or slight distortion can give a site a gradient or an asymmetry that the structure's symmetry forbids. Where it makes a site's atoms differ, the largest is given. An NQR line leaves out the hyperfine field of that order, which would split it.", "The remaining notes are on the crystal's structure and ground state.", "A partly filled 5f shell has several states in r²SCAN, and a calculation can end in one that is up to 0.1 eV per atom above the lowest, with another gap and another ranking of the magnetic orders.", "The ground state leaves out spin–orbit coupling, which may narrow or close its gap.", "Without spin–orbit coupling, a narrow gap in r²SCAN+rVV10 of a compound of Sb, Te, Hg or Tl can be too wide as well as too narrow.", "r²SCAN+rVV10 can choose the wrong magnetic order, or give one to a crystal that really has none."], "caution": "The crystal's structure or ground state is in some doubt; see the notes after the results.", "values": {"sites": {"Tl": {"Vzz_1e21_V_per_m2": -3.08, "asymmetry": 0.28}, "Au": {"Vzz_1e21_V_per_m2": -5.55, "asymmetry": 0.03, "Vzz_axis": "along c", "isotope": "197Au", "quadrupole_coupling_size_MHz": 73.4, "highest_NQR_line_MHz": 36.7}, "Pu": {"Vzz_1e21_V_per_m2": null}, "Te1": {"Vzz_1e21_V_per_m2": 23.6, "asymmetry": 0.71}, "Te2": {"Vzz_1e21_V_per_m2": 26.7, "asymmetry": 0.18}}}, "structure": {"cell": {"a": 4.327, "b": 15.393, "c": 11.06}, "sites": [["Tl", "4c", 0, 0.2364, 0.25], ["Au", "4c", 0, 0.5303, 0.25], ["Pu", "4a", 0, 0, 0], ["Te", "4c", 0, 0.9148, 0.25], ["Te", "8f", 0, 0.3624, 0.5515]], "relaxed_in": "r²SCAN+rVV10", "starting_structure": "a calculated one from the Alexandria database"}, "ground_state": {"method": "r²SCAN+rVV10", "program": "dft", "energy_above_hull_meV_per_atom": 9, "magnetic_order": "antiferromagnetic", "kind_of_order_is_decided_in_this_method": false}, "notes_on_the_results": {"notes": ["In 10²¹ V/m², Vzz comes out as +12.7 (asymmetry 0.64) at Pu. That isn't given as a value, since the f shell may be partly filled, and this calculation can't be relied on for which of its orbitals are filled.", "By Löwdin's projections in the DFT code, Au's d orbitals hold 9.67 electrons, and dxy + dx²−y² − (dxz + dyz)/2 − dz² is +0.03, with z along the axis of Vzz. These counts move charge from anions to cations, so they compare only between sites with like neighbours, and to about 0.03 electron. A positive imbalance makes Vzz more positive, but uneven p orbitals, which aren't counted, often outweigh it.", "The gradient at Au is less sure than the known error says. Those of linear gold(I) were 11 to 38% too small, and those of square-planar gold(III) up to 1.9 mm/s off, most of all where the measured one is near zero.", "The remaining notes are on the crystal's structure and ground state.", "The ground state's moments on plutonium are the spins alone, without the orbital moments that spin–orbit coupling brings. The real moments on plutonium, and their order, may be quite different, or they may vanish."]}, "run_times": {"this_property": ["r²SCAN+rVV10 single point with electric field gradients (24 atoms, 160 k-points, spin-polarised): 3.9 min on 16 vCPUs (Intel Xeon).", "r²SCAN+rVV10 single point, with its SCF unconverged (24 atoms, 160 k-points, spin-polarised): 15 min on 16 vCPUs (Intel Xeon).", "r²SCAN+rVV10 single point (24 atoms, 160 k-points, spin-polarised): 14 min on 32 vCPUs (Intel Xeon).", "Together these used 13 vCPU-hours."]}}